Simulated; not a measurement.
{"material": "monolayer h-BN on TaC(100)", "family": "monolayer boron nitride on conductors", "design": {"channel": "h-BN", "contact": "TaC", "face": null}, "system": "monolayer h-BN on TaC(100)", "channel": "h-BN", "contact": "TaC", "contact_structure": "rock salt", "contact_face": "(100)", "method": "One unstrained sheet on a slab of the contact, relaxed in r²SCAN+rVV10 by our DFT code, with 0.1 eV of Gaussian smearing, from a structure that the learned potential PET-MAD had chosen and relaxed. The free sheet's HSE06 band edges, with spin–orbit shifts from r²SCAN in VASP, are placed by the electrostatic potential at the sheet's innermost atoms. The values are the cells' weighted mean.", "check_against_measurements": {"summary": "Against published spectra on nine clean conductors (graphite, and faces of Cu, Ni, Pt, Ir, Rh and Ru, such as those of Fernandez et al.), the hole barriers were all too low, by 0.49 eV on average. The change from one contact to another was 0.40 eV off (root mean square), against 0.93 for predicting no change, or 0.39 against 0.52 without Ni. Rh counts at the upper of its two bands, and Ru at an upper band that was read by eye from a figure of Brugger et al. (2008). With the value that they state, the change is 1.14 eV off, against 1.44. A tenth measured contact gave no result. The other properties, the metallic compounds and the layered conductors but graphite weren't compared. These figures are from single relaxations, with no second start close to the contact.", "properties": {"hole barrier": {"bar": "missed, with an error in a change of 1.14 eV if Ru counts at its source's own value, against a bar of 0.40 and 1.44 for predicting no change, though the least resolved change rests on the 0.40 eV that its upper band gives", "least_change_taken_as_resolved": "0.4 eV"}}}, "known_limit": "A grown sheet's large moiré, with its tightly and loosely bound regions, isn't represented. Free h-BN's calculated conduction edge lies at Γ and near the vacuum level, so it is probably a diffuse state outside the sheet, which a contact would move. It was shifted rigidly all the same. The barrier to the sheet's own band at K is about 0.5 eV higher.", "limits": "This is an ideal, clean and static contact to an undoped sheet, unlike a metal that is evaporated straight onto one. The free sheet's edges are moved rigidly, which leaves out the contact's screening of the gap and the mixing of their states. Barriers read from transistors can be far lower. Only pure Fe, Co and Ni have spin, and no charge density wave is looked for, though a contact's free top layer can relax into one. The sheet can shift one thin slab's work function by up to about 0.3 eV.", "definitions": "The electron barrier is the sheet's conduction edge less the Fermi level, and the hole barrier the Fermi level less its valence edge. The spacing is between the two facing planes of atoms. The work of separation parts the two without letting either relax.", "free_sheet": {"structure": "honeycomb", "lattice_A": [2.499, 2.499], "ionisation_energy_eV": 6.576, "electron_affinity_eV": 0.955}, "values": {"electron_barrier_eV": 1.986, "hole_barrier_eV": 3.635, "work_function_of_slab_underside_eV": 3.556, "vacuum_level_change_on_adding_sheet_eV": -0.506, "rigid_work_of_separation_J_per_m2": 0.435, "spacing_between_outer_planes_A": 3.378}, "cells": [{"contact_thickness": "4 planes", "contact_strains": [0.0101, -0.028], "area_A2": 48.69, "weight": 0.5, "values": {"electron_barrier_eV": 2.055, "hole_barrier_eV": 3.566, "work_function_of_slab_underside_eV": 3.471, "vacuum_level_change_on_adding_sheet_eV": -0.383, "rigid_work_of_separation_J_per_m2": 0.384, "spacing_between_outer_planes_A": 3.505}, "largest_force_eV_per_A": 0.012, "structure_from_learned_potential": {"cell_A": [[0.0, 4.329, 0.0], [-11.247, -2.165, 0.0], [0.0, 0.0, 24.703]], "symbols": ["B", "N", "B", "N", "B", "N", "B", "N", "B", "N", "B", "N", "B", "N", "B", "N", "B", "N", "Ta", "Ta", "Ta", "Ta", "Ta", "C", "C", "C", "C", "C", "Ta", "Ta", "Ta", "Ta", "Ta", "C", "C", "C", "C", "C", "Ta", "Ta", "Ta", "Ta", "Ta", "C", "C", "C", "C", "C", "Ta", "Ta", "Ta", "Ta", "Ta", "C", "C", "C", "C", "C"], "positions_A": [[-10.297, -0.3, 17.677], [-10.296, 1.142, 17.672], [-7.796, -0.301, 17.677], [-7.797, 1.142, 17.673], [-9.046, 1.864, 17.668], [-9.046, 3.307, 17.664], [-5.296, -0.299, 17.7], [-5.295, 1.145, 17.694], [-6.546, 1.866, 17.698], [-6.547, 3.309, 17.69], [-2.797, -0.3, 17.699], [-2.8, 1.142, 17.695], [-4.048, 1.864, 17.697], [-4.045, 3.306, 17.692], [-0.299, -0.299, 17.698], [-0.299, 1.145, 17.69], [-1.55, 1.866, 17.703], [-1.55, 3.31, 17.697], [-2.244, 2.162, 13.657], [0.003, -0.001, 13.656], [-6.747, 2.163, 13.656], [-4.5, -0.002, 13.657], [-8.996, -0.002, 13.653], [0.003, 2.164, 13.892], [-8.996, 2.164, 13.886], [-4.498, 2.164, 13.89], [-2.248, -0.001, 13.89], [-6.748, 0.0, 13.892], [-2.25, 0.0, 11.491], [0.0, 2.165, 11.491], [-6.748, 0.0, 11.491], [-4.499, 2.165, 11.491], [-8.998, 2.165, 11.491], [0.0, 0.0, 11.605], [-8.998, 0.0, 11.605], [-4.499, 0.0, 11.605], [-2.25, 2.165, 11.605], [-6.748, 2.165, 11.605], [-2.25, 2.165, 9.393], [0.0, 0.0, 9.393], [-6.748, 2.165, 9.393], [-4.499, 0.0, 9.393], [-8.998, 0.0, 9.393], [0.0, 2.165, 9.274], [-8.998, 2.165, 9.274], [-4.499, 2.165, 9.274], [-2.25, 0.0, 9.274], [-6.748, 0.0, 9.274], [-2.25, 0.0, 7.224], [0.0, 2.165, 7.224], [-6.748, 0.0, 7.224], [-4.499, 2.165, 7.224], [-8.998, 2.165, 7.224], [0.0, 0.0, 7.0], [-8.998, 0.0, 7.0], [-4.499, 0.0, 7.0], [-2.25, 2.165, 7.0], [-6.748, 2.165, 7.0]]}, "structure_after_dft": {"cell_A": [[0.0, 4.329, 0.0], [-11.247, -2.165, 0.0], [0.0, 0.0, 24.703]], "symbols": ["B", "N", "B", "N", "B", "N", "B", "N", "B", "N", "B", "N", "B", "N", "B", "N", "B", "N", "Ta", "Ta", "Ta", "Ta", "Ta", "C", "C", "C", "C", "C", "Ta", "Ta", "Ta", "Ta", "Ta", "C", "C", "C", "C", "C", "Ta", "Ta", "Ta", "Ta", "Ta", "C", "C", "C", "C", "C", "Ta", "Ta", "Ta", "Ta", "Ta", "C", "C", "C", "C", "C"], "positions_A": [[-10.319, -0.284, 17.372], [-10.318, 1.16, 17.378], [-7.817, -0.284, 17.375], [-7.819, 1.159, 17.383], [-9.068, 1.882, 17.364], [-9.068, 3.326, 17.364], [-5.32, -0.285, 17.38], [-5.319, 1.158, 17.387], [-6.568, 1.879, 17.389], [-6.569, 3.322, 17.394], [-2.819, -0.283, 17.366], [-2.82, 1.16, 17.369], [-4.07, 1.881, 17.364], [-4.069, 3.325, 17.366], [-0.321, -0.285, 17.387], [-0.32, 1.157, 17.392], [-1.569, 1.88, 17.382], [-1.57, 3.322, 17.389], [-2.249, 2.163, 13.774], [-0.0, -0.0, 13.774], [-6.748, 2.164, 13.774], [-4.498, -0.002, 13.774], [-8.998, -0.002, 13.774], [0.0, 2.165, 13.972], [-8.998, 2.162, 13.97], [-4.499, 2.163, 13.973], [-2.25, -0.001, 13.972], [-6.748, 0.001, 13.973], [-2.25, 0.0, 11.588], [0.0, 2.165, 11.588], [-6.748, 0.0, 11.588], [-4.499, 2.165, 11.588], [-8.998, 2.165, 11.588], [0.0, 0.0, 11.738], [-8.998, 0.0, 11.738], [-4.499, 0.0, 11.738], [-2.25, 2.165, 11.738], [-6.748, 2.165, 11.738], [-2.25, 2.165, 9.531], [0.0, 0.0, 9.531], [-6.748, 2.165, 9.531], [-4.499, 0.0, 9.531], [-8.998, 0.0, 9.531], [0.0, 2.165, 9.376], [-8.998, 2.165, 9.376], [-4.499, 2.165, 9.376], [-2.25, 0.0, 9.376], [-6.748, 0.0, 9.376], [-2.25, 0.0, 7.341], [0.0, 2.165, 7.341], [-6.748, 0.0, 7.341], [-4.499, 2.165, 7.341], [-8.998, 2.165, 7.341], [0.0, 0.0, 7.14], [-8.998, 0.0, 7.14], [-4.499, 0.0, 7.14], [-2.25, 2.165, 7.14], [-6.748, 2.165, 7.14]]}}, {"contact_thickness": "5 planes", "contact_strains": [0.0101, -0.028], "area_A2": 48.69, "weight": 0.5, "values": {"electron_barrier_eV": 1.917, "hole_barrier_eV": 3.704, "work_function_of_slab_underside_eV": 3.64, "vacuum_level_change_on_adding_sheet_eV": -0.628, "rigid_work_of_separation_J_per_m2": 0.485, "spacing_between_outer_planes_A": 3.25}, "largest_force_eV_per_A": 0.016, "structure_from_learned_potential": {"cell_A": [[0.0, 4.329, 0.0], [-11.247, -2.165, 0.0], [0.0, 0.0, 26.935]], "symbols": ["B", "N", "B", "N", "B", "N", "B", "N", "B", "N", "B", "N", "B", "N", "B", "N", "B", "N", "Ta", "Ta", "Ta", "Ta", "Ta", "C", "C", "C", "C", "C", "Ta", "Ta", "Ta", "Ta", "Ta", "C", "C", "C", "C", "C", "Ta", "Ta", "Ta", "Ta", "Ta", "C", "C", "C", "C", "C", "Ta", "Ta", "Ta", "Ta", "Ta", "C", "C", "C", "C", "C", "Ta", "Ta", "Ta", "Ta", "Ta", "C", "C", "C", "C", "C"], "positions_A": [[-14.293, 1.927, 19.893], [-14.296, 3.37, 19.888], [-11.795, 1.929, 19.936], [-11.794, 3.373, 19.933], [-13.045, 4.093, 19.931], [-13.046, 5.537, 19.929], [-9.296, 1.928, 19.869], [-9.298, 3.37, 19.862], [-10.547, 4.092, 19.904], [-10.544, 5.535, 19.9], [-6.797, 1.93, 19.846], [-6.797, 3.373, 19.827], [-8.047, 4.094, 19.848], [-8.047, 5.538, 19.842], [-4.297, 1.928, 19.858], [-4.295, 3.37, 19.851], [-5.546, 4.094, 19.842], [-5.546, 5.538, 19.835], [-2.247, 2.163, 15.892], [0.002, -0.002, 15.891], [-6.746, 2.164, 15.892], [-4.5, -0.004, 15.893], [-8.992, -0.003, 15.892], [0.003, 2.164, 16.138], [-8.995, 2.163, 16.135], [-4.498, 2.163, 16.135], [-2.248, -0.0, 16.139], [-6.746, -0.0, 16.137], [-2.25, 0.0, 13.751], [0.0, 2.165, 13.751], [-6.748, 0.0, 13.751], [-4.499, 2.165, 13.751], [-8.998, 2.165, 13.751], [0.0, 0.0, 13.822], [-8.998, 0.0, 13.822], [-4.499, 0.0, 13.822], [-2.25, 2.165, 13.822], [-6.748, 2.165, 13.822], [-2.25, 2.165, 11.562], [0.0, 0.0, 11.562], [-6.748, 2.165, 11.562], [-4.499, 0.0, 11.562], [-8.998, 0.0, 11.562], [0.0, 2.165, 11.562], [-8.998, 2.165, 11.562], [-4.499, 2.165, 11.562], [-2.25, 0.0, 11.562], [-6.748, 0.0, 11.562], [-2.25, 0.0, 9.38], [0.0, 2.165, 9.38], [-6.748, 0.0, 9.38], [-4.499, 2.165, 9.38], [-8.998, 2.165, 9.38], [0.0, 0.0, 9.299], [-8.998, 0.0, 9.299], [-4.499, 0.0, 9.299], [-2.25, 2.165, 9.299], [-6.748, 2.165, 9.299], [-2.25, 2.165, 7.23], [0.0, 0.0, 7.23], [-6.748, 2.165, 7.23], [-4.499, 0.0, 7.23], [-8.998, 0.0, 7.23], [0.0, 2.165, 7.0], [-8.998, 2.165, 7.0], [-4.499, 2.165, 7.0], [-2.25, 0.0, 7.0], [-6.748, 0.0, 7.0]]}, "structure_after_dft": {"cell_A": [[0.0, 4.329, 0.0], [-11.247, -2.165, 0.0], [0.0, 0.0, 26.935]], "symbols": ["B", "N", "B", "N", "B", "N", "B", "N", "B", "N", "B", "N", "B", "N", "B", "N", "B", "N", "Ta", "Ta", "Ta", "Ta", "Ta", "C", "C", "C", "C", "C", "Ta", "Ta", "Ta", "Ta", "Ta", "C", "C", "C", "C", "C", "Ta", "Ta", "Ta", "Ta", "Ta", "C", "C", "C", "C", "C", "Ta", "Ta", "Ta", "Ta", "Ta", "C", "C", "C", "C", "C", "Ta", "Ta", "Ta", "Ta", "Ta", "C", "C", "C", "C", "C"], "positions_A": [[-14.271, 2.86, 19.392], [-14.271, 4.305, 19.383], [-11.782, 2.866, 19.48], [-11.776, 4.307, 19.517], [-13.023, 5.031, 19.479], [-13.029, 6.472, 19.518], [-9.275, 2.858, 19.373], [-9.274, 4.305, 19.336], [-10.532, 5.024, 19.397], [-10.532, 6.47, 19.386], [-6.778, 2.867, 19.494], [-6.778, 4.307, 19.536], [-8.022, 5.028, 19.444], [-8.027, 6.471, 19.467], [-4.281, 2.857, 19.36], [-4.282, 4.305, 19.319], [-5.535, 5.028, 19.432], [-5.53, 6.471, 19.452], [-2.255, 2.164, 16.078], [0.006, -0.001, 16.078], [-6.748, 2.164, 16.074], [-4.495, -0.0, 16.085], [-9.003, -0.001, 16.084], [0.002, 2.163, 16.284], [-8.999, 2.164, 16.277], [-4.498, 2.164, 16.276], [-2.252, -0.001, 16.284], [-6.748, -0.002, 16.29], [-2.25, 0.0, 13.98], [0.0, 2.165, 13.98], [-6.748, 0.0, 13.98], [-4.499, 2.165, 13.98], [-8.998, 2.165, 13.98], [0.0, 0.0, 13.96], [-8.998, 0.0, 13.96], [-4.499, 0.0, 13.96], [-2.25, 2.165, 13.96], [-6.748, 2.165, 13.96], [-2.25, 2.165, 11.726], [0.0, 0.0, 11.726], [-6.748, 2.165, 11.726], [-4.499, 0.0, 11.726], [-8.998, 0.0, 11.726], [0.0, 2.165, 11.73], [-8.998, 2.165, 11.73], [-4.499, 2.165, 11.73], [-2.25, 0.0, 11.73], [-6.748, 0.0, 11.73], [-2.25, 0.0, 9.486], [0.0, 2.165, 9.486], [-6.748, 0.0, 9.486], [-4.499, 2.165, 9.486], [-8.998, 2.165, 9.486], [0.0, 0.0, 9.493], [-8.998, 0.0, 9.493], [-4.499, 0.0, 9.493], [-2.25, 2.165, 9.493], [-6.748, 2.165, 9.493], [-2.25, 2.165, 7.383], [0.0, 0.0, 7.383], [-6.748, 2.165, 7.383], [-4.499, 0.0, 7.383], [-8.998, 0.0, 7.383], [0.0, 2.165, 7.165], [-8.998, 2.165, 7.165], [-4.499, 2.165, 7.165], [-2.25, 0.0, 7.165], [-6.748, 0.0, 7.165]]}}], "notes_on_the_results": {"notes": ["in the first cell, a second start, pressed to 2.2 Å from the contact, found no lower minimum close to it", "in the second cell, a second start, pressed to 2.2 Å from the contact, found no lower minimum close to it"]}, "run_times": ["starting structure from the learned potential PET-MAD, 2 runs (58 to 68 atoms): 53 s each on 16 vCPUs (AMD EPYC).", "r²SCAN+rVV10 relaxation in our DFT code, 4 runs (58 to 68 atoms): 161 to 1,109 s each on 16 vCPUs (AMD EPYC).", "r²SCAN+rVV10 single point in our DFT code (58 atoms): 83 s on 16 vCPUs (AMD EPYC).", "r²SCAN+rVV10 single points on the whole and its two parts in our DFT code, 2 runs (58 to 68 atoms): 104 to 119 s each on 16 vCPUs (AMD EPYC, Intel Xeon).", "r²SCAN+rVV10 single point in our DFT code (68 atoms): 47 s on 60 vCPUs (Intel Xeon)."]}